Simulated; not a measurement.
{"formula": "Fe3Al2Si3O12", "space_group": "Cc", "property": "effective masses", "method": {"name": "r²SCAN+U without spin–orbit coupling or phonons, as the bare bands' conductivity masses, averaged over each edge's carriers at 300 K", "program": "The DFT code and BoltzTraP2 26.3.1"}, "notes": ["A carrier's mass is the harmonic mean over directions.", "The distance to the next band is the least at one k-point, among the states within 0.1 eV of the edge.", "A density-of-states mass is that of one band with both spins which would hold as many carriers.", "The moments are held in their order, which a real crystal may have lost at 300 K. Another order, even of nearly the same energy, can halve or double a heavy mass.", "Values are capped at 50 mₑ. A heavier mass is only rough, and the interpolation's noise can make it far too light.", "These masses can depend strongly on the U, and with the same U two codes differed by a quarter in one of our tests. Real carriers in such a crystal may hop as small polarons, which are left out.", "Coordinates of k are in the reciprocal axes of the conventional cell.", "The remaining notes are on the crystal's structure and ground state.", "The measured crystal that matches it was made under high pressure, and may be only metastable at normal pressure.", "In our tests on oxides, the gap in r²SCAN with a U missed measured ones by 0.5 eV on average, and was about as often too wide as too narrow.", "r²SCAN+U can choose the wrong magnetic order, or give one to a crystal that really has none.", "With a U, an order of the d orbitals can distort a crystal far more than it really does."], "caution": "Some of these results are doubtful; see the notes after them.", "values": {"electron_mass_mₑ": "over 50", "electron_masses_by_direction_mₑ": {"along a": "over 50", "along b": "over 50", "normal to the ab plane": "over 50"}, "electron_density_of_states_mass_mₑ": 35, "effective_density_of_conduction_states_at_300_K_per_cm3": 5.1e+21, "conduction_bottom_at": "Γ", "distance_to_the_next_conduction_band_of_its_spin_eV": 0.0, "distance_to_the_conduction_bottom_of_the_other_spin_eV": 0.0, "hole_mass_mₑ": 27, "hole_masses_by_direction_mₑ": {"along a": 14, "along b": 26, "normal to the ab plane": "over 50"}, "hole_density_of_states_mass_mₑ": 15, "effective_density_of_valence_states_at_300_K_per_cm3": 1.4e+21, "valence_top_at": "zone-boundary point k = (1, 0, 0)", "distance_to_the_next_valence_band_of_its_spin_eV": 0.0, "distance_to_the_valence_top_of_the_other_spin_eV": 0.09}, "structure": {"cell": {"a": 16.314, "b": 11.537, "c": 11.535, "beta": 134.99}, "sites": [["Fe", "4a", 0, 0.0018, 0], ["Fe", "4a", 0.0002, 0.4979, 0.2502], ["Fe", "4a", 0.123, 0.2524, 0.2493], ["Fe", "4a", 0.2464, 0.375, 0.6198], ["Fe", "4a", 0.2509, 0.1249, 0.125], ["Fe", "4a", 0.3731, 0.2479, 0.9995], ["Al", "4a", 0.2479, 0.0009, 0.373], ["Al", "4a", 0.2488, 0.4985, 0.8726], ["Al", "4a", 0.4965, 0.2512, 0.8723], ["Al", "4a", 0.499, 0.2497, 0.3744], ["Si", "4a", 0.123, 0.2495, 0.7472], ["Si", "4a", 0.2474, 0.125, 0.6235], ["Si", "4a", 0.2483, 0.375, 0.1239], ["Si", "4a", 0.373, 0.2504, 0.4973], ["Si", "4a", 0.4971, 0.0003, 0.9971], ["Si", "4a", 0.4969, 0.4997, 0.2469], ["O", "4a", 0.0324, 0.1994, 0.5598], ["O", "4a", 0.0327, 0.2982, 0.7548], ["O", "4a", 0.0447, 0.4024, 0.453], ["O", "4a", 0.0464, 0.0972, 0.8874], ["O", "4a", 0.0947, 0.0486, 0.2544], ["O", "4a", 0.0952, 0.4531, 0.1863], ["O", "4a", 0.1502, 0.2163, 0.4777], ["O", "4a", 0.1505, 0.2855, 0.076], ["O", "4a", 0.1983, 0.0338, 0.6712], ["O", "4a", 0.2003, 0.4657, 0.9779], ["O", "4a", 0.2125, 0.3471, 0.7864], ["O", "4a", 0.2144, 0.1526, 0.8874], ["O", "4a", 0.2813, 0.3477, 0.4532], ["O", "4a", 0.2829, 0.1527, 0.3581], ["O", "4a", 0.296, 0.0347, 0.5741], ["O", "4a", 0.2984, 0.4656, 0.2707], ["O", "4a", 0.3449, 0.2151, 0.7704], ["O", "4a", 0.3453, 0.2831, 0.173], ["O", "4a", 0.4001, 0.0489, 0.9914], ["O", "4a", 0.4002, 0.4488, 0.0601], ["O", "4a", 0.4467, 0.4026, 0.7862], ["O", "4a", 0.4489, 0.0975, 0.3583], ["O", "4a", 0.4637, 0.2025, 0.686], ["O", "4a", 0.4643, 0.2995, 0.4918]], "relaxed_in": "r²SCAN+U (U = 2.5 eV on Fe)", "starting_structure": "a measured one from the Crystallography Open Database"}, "ground_state": {"method": "r²SCAN+U", "program": "dft", "energy_above_hull_meV_per_atom": 0, "magnetic_order": "ferrimagnetic", "kind_of_order_is_decided_in_this_method": false}, "notes_on_the_results": {"notes": ["The conduction band comes within 0.02 eV of its bottom at the zone-boundary point k = (0.5, 0.5, −0.5) too.", "Electrons, whose edge lies at Γ: 170 mₑ along a, 290 along b and 960 normal to the ab plane, with a harmonic mean of 280. Their band comes within 0.02 eV of that edge at the zone-boundary point k = (0.5, 0.5, −0.5), where the gap counts as direct. Their density-of-states mass, that of one band with both spins which would hold as many carriers as all their valleys do, is 34.7 mₑ. At the edge's own wavevector, the next band of its spin lies 0.01 eV higher. Among the states within 0.1 eV of the edge, that vertical distance falls to zero. The other spin's edge lies at about the same level.", "The valence band comes within 0.02 eV of its top at the zone-boundary point k = (0.5, 0.5, −0.5) too.", "Holes, whose edge lies at the zone-boundary point k = (1, 0, 0): 13.7 mₑ along a, 25.6 along b and 1500 normal to the ab plane, with a harmonic mean of 26.5. Their band comes within 0.02 eV of that edge at the zone-boundary point k = (0.5, 0.5, −0.5), where the gap counts as direct. Their density-of-states mass, that of one band with both spins which would hold as many carriers as all their valleys do, is 14.7 mₑ. Two bands of one spin meet at the edge, to within 5 meV. The other spin's edge lies about 0.09 eV lower.", "HSE06 puts the conduction bottom at zone-boundary point k = (0.5, 0.5, 0), so the electrons' masses may differ from these.", "HSE06 puts the valence top at zone-boundary point k = (0.5, 0.5, 0), so the holes' masses may differ from these.", "The remaining notes are on the crystal's structure and ground state.", "The crystal's structure is within 0.1 Å of space group Ia-3d.", "The crystal's relaxation began in space group Ia-3d with 80 atoms in the primitive cell, and didn't keep that symmetry.", "The magnetic order is undecided, since the lowest states are too close to rank with confidence. Its opposed Fe moments are equal, as in an antiferromagnet, and it counts as ferrimagnetic only because no symmetry relates their sites."], "on_the_method": {"known_error": "We have no test on magnets or on bands as narrow as its electrons' and holes', whose masses depend strongly on the functional and the U, and whose real carriers often hop as small polarons."}}, "run_times": {"this_property": ["r²SCAN+U single point with band energies, 9 runs (80 atoms, 60 k-points, spin-polarised): from 2.0 min (bands at 1 k-point) to 11 min (bands at 160 k-points) on 16 vCPUs (AMD EPYC), summing to 67 min.", "BoltzTraP2, band interpolation and Boltzmann transport (80 atoms, 30 bands, 428 irreducible k-points): 9 s on 4 vCPUs (AMD EPYC).", "Together these used 18 vCPU-hours."]}}